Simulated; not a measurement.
{"formula": "In2Se5", "space_group": "C2/m", "property": "orbital make-up of the electronic states", "method": {"name": "r²SCAN+rVV10, with Löwdin's projections of the states", "program": "our DFT code", "known_error": "In our tests on 61 crystals, our DFT code and VASP agreed within 0.05 eV on a centre and 1 point on a share nine times in ten, but another choice of orbitals often changes a share by 10 to 60% of itself, and typically moves a centre by 0.1 eV, or by 0.3 for an early metal's d and 0.7 for a metal's p."}, "notes": ["Our DFT code projects the states on free atoms' orbitals, made orthogonal by Löwdin's method, and our own script averages over energy, so counts and shares are approximate.", "A shell's centre is the mean energy of the middle 80% of its filled states, over all its element's atoms, and its marks are the means around their 10% and 90% points. Its count includes its share of the bonds, so a formally empty shell has one too.", "Energies are from the valence-band top, and states are counted down to −17 eV. A shell may have gaps between its marks, so its centre is a mean and needn't be a level. Weight in a distant band can pull a mark far out, and the centre too.", "The shares of the highest filled and the lowest empty state are means over any states that are degenerate with them. Those within 0.3 eV can differ, since a flatter band nearby can outweigh that state.", "The rest of the states lies in shells that aren't named, such as most elements' outer s, or in no orbital, as between the atoms.", "These states are calculated without spin–orbit coupling, which would split In 5p and Se 4p."], "caution": "The crystal's structure or ground state is in some doubt; see the notes after the results.", "structure": {"cell": {"a": 12.684, "b": 3.935, "c": 9.192, "beta": 123.75}, "sites": [["In", "4i", 0.3883, 0, 0.6129], ["Se", "2a", 0, 0, 0], ["Se", "4i", 0.1761, 0, 0.6113], ["Se", "4i", 0.4022, 0, 0.0926]], "relaxed_in": "r²SCAN+rVV10", "starting_structure": "a calculated one from the Open Quantum Materials Database"}, "values": {"filled_shells": {"In 5s": {"electrons_per_atom": 1.0, "centre_eV": -5.95, "lower_mark_eV": -12.3, "upper_mark_eV": -3.5}, "In 5p": {"electrons_per_atom": 1.6, "centre_eV": null, "lower_mark_eV": null, "upper_mark_eV": -1.6}, "Se 4p": {"electrons_per_atom": 4.3, "centre_eV": -2.54, "lower_mark_eV": -5.3, "upper_mark_eV": -0.7}}, "shares_within_0.3_eV_of_the_valence_band_top_percent": {"Se 4p": 90, "In 5p": 3, "In 5s": 2, "the rest": 5}, "shares_within_0.3_eV_of_the_conduction_band_bottom_percent": {"Se 4p": 75, "In 5s": 9, "In 5p": 5, "the rest": 12}, "shares_of_the_highest_filled_state_percent": {"Se 4p": 93, "In 5s": 3, "In 5p": 2, "the rest": 3}, "shares_of_the_lowest_empty_state_percent": {"Se 4p": 67, "In 5s": 15, "In 5p": 5, "the rest": 13}}, "ground_state": {"method": "r²SCAN+rVV10", "program": "our DFT code", "energy_above_hull_meV_per_atom": 55, "magnetic_order": "none"}, "notes_on_the_results": {"notes": ["Part of In 5p lies far down, among the s bands, which pull its lower mark down to −13.5 eV, and can pull its centre too, which comes out at −5.66 eV, so neither is given as a value.", "The remaining notes are on the crystal's structure and ground state.", "Another structure of this formula, one built by analogy with a form of In₂Te₅, in space group Cc, lies 36 meV per atom below the crystal.", "At its size, the gap in r²SCAN+rVV10 is typically 20 to 40% too narrow, by our tests, and can be under half the real one."]}, "run_times": {"this_property": ["Our DFT code, r²SCAN+rVV10 single point with density of states (7 atoms, 7×7×7 k-mesh, 15×15×15 k-mesh for the density of states): 47 s on 16 vCPUs (AMD EPYC)."]}}